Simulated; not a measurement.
{"material": "amorphous Al₀.₆Ga₀.₄O₁.₂₉N₀.₁₄ on 4H-SiC", "family": "amorphous insulators on GaN and silicon carbide", "design": {"channel": "4H-SiC", "host": "Al", "guest": "Ga", "share": 0.4, "nitrogen": 0.1}, "what": "one periodic stack of amorphous Al₀.₆Ga₀.₄O₁.₂₉N₀.₁₄ and 4H-SiC(0001), with two interfaces", "formula": "Al29Ga19C120H24N8O72Si120", "method": "Quenched from the melt with the learned potential PET-MAD, and partly relaxed in r²SCAN with the channel's inner planes held. The barriers use this stack's line-up, HSE06 edges for the channel, and dielectric-dependent PBE0 edges for the vibrating glass. The channel is two mirrored halves, whose backs are capped with hydrogen and face each other across a gap.", "check_against_measurements": {"summary": "Barriers for holes were compared with 18 photoemission values from three groups, mostly of simple oxides on GaN. A change of insulator within one group's values was 0.63 eV off, against 1.03 eV for predicting no change, but among the metal oxides alone it was hardly better than predicting no change. Barriers for electrons failed the same check (1.6 eV off, no better than no change), and oxynitrides, the interface's own dipole and the other properties are unchecked.", "properties": {"barrier for holes": {"bar": "missed, with an error in a change of 0.63 eV, where 0.5 was allowed and predicting no change gives 1.03", "least_change_taken_as_resolved": "0.65 eV"}}, "failed": {"barrier for electrons": "an error in a change of 1.63 eV, against a bar of 0.50 and 1.60 for predicting no change"}}, "known_limit": "Against 12 measured cases on GaN and SiC, ten of this method's conduction edges were within about 0.8 eV, as often high as low. MgO's was about 3 eV too low, and that of an oxide of Al and Ti 1.5 eV too high. So a change in the barrier for electrons between insulators was no better than predicting none.", "caveats": ["By our own rule, a cell is partly crystallised if its cations' strongest Bragg peak is over half a perfect crystal's. Glassy ones have 0.15 to 0.4 of it, and some lie between.", "The hybrid's gaps of these glasses can miss those of real films by about 2 eV either way. Silica's is 9.9 eV against a measured 8.9 (Afanas'ev and Stesmans, 2000), and MgO's barriers on GaN are 2.3 eV for holes and 0.1 for electrons, against a measured 1.2 and 2.8 (Supardan and colleagues, 2019)."], "against_photoemission": "This very pair wasn't compared. In the check's Al₂O₃ on 4H-SiC, the insulator's conduction edge over the channel's valence edge is 0.82 eV below one group's measured value, and the barrier for holes is 0.71 eV above one group's measured value. Nitrogen moves the valence edge, and this design may miss by another amount.", "quench_ps": 14.1, "partly_crystallised": false, "strongest_bragg_peak_of_the_cations": 0.202, "barriers_ev": {"electrons": -0.273, "holes": 2.701}, "r2scan_gap_at_one_k_point_ev": 2.278, "largest_force_left_ev_angstrom": 0.116, "structure_from_learned_potential": {"lattice_angstrom": [[9.228, 5.328, 0.0], [-9.228, 5.328, 0.0], [0.0, 0.0, 44.813]], "sites_fractional": [["Si", 0.0005, 0.5029, 0.6111], ["Si", 0.1699, 0.8361, 0.6106], ["Si", 0.0079, 0.0108, 0.6116], ["Si", 0.1701, 0.3414, 0.6109], ["Si", 0.3371, 0.6702, 0.6105], ["Si", 0.3342, 0.1707, 0.6127], ["Si", 0.4981, 0.498, 0.6125], ["Si", 0.6732, 0.8386, 0.6135], ["Si", 0.5043, 0.0046, 0.61], ["Si", 0.6642, 0.3327, 0.6117], ["Si", 0.8361, 0.6726, 0.6141], ["Si", 0.8343, 0.1733, 0.6115], ["C", 0.1682, 0.6685, 0.597], ["C", 0.3353, 0.0037, 0.5977], ["C", 0.1716, 0.1746, 0.5975], ["C", 0.3367, 0.5046, 0.5971], ["C", 0.5051, 0.8372, 0.5977], ["C", 0.5004, 0.3346, 0.5974], ["C", 0.6675, 0.6683, 0.5994], ["C", 0.8371, 0.0058, 0.5983], ["C", 0.6684, 0.1699, 0.5967], ["C", 0.8331, 0.5031, 0.5988], ["C", 0.0034, 0.8387, 0.5981], ["C", 0.0015, 0.3372, 0.5974], ["Si", 0.1666, 0.6667, 0.5551], ["Si", 0.3334, 0.0008, 0.5554], ["Si", 0.1676, 0.168, 0.5554], ["Si", 0.3342, 0.5008, 0.5552], ["Si", 0.5014, 0.8338, 0.5554], ["Si", 0.5, 0.3336, 0.5555], ["Si", 0.6669, 0.6668, 0.5564], ["Si", 0.8337, 0.0008, 0.5559], ["Si", 0.6669, 0.1671, 0.555], ["Si", 0.8329, 0.5008, 0.556], ["Si", 0.0002, 0.834, 0.5558], ["Si", 0.0001, 0.3337, 0.5552], ["C", 0.1667, 0.5, 0.5414], ["C", 0.3333, 0.8333, 0.5414], ["C", 0.1667, 1.0, 0.5414], ["C", 0.3333, 0.3333, 0.5414], ["C", 0.5, 0.6667, 0.5414], ["C", 0.5, 0.1667, 0.5414], ["C", 0.6667, 0.5, 0.5414], ["C", 0.8333, 0.8333, 0.5414], ["C", 0.6667, 1.0, 0.5414], ["C", 0.8333, 0.3333, 0.5414], ["C", 0.0, 0.6667, 0.5414], ["C", 0.0, 0.1667, 0.5414], ["Si", 0.1667, 0.5, 0.4992], ["Si", 0.3333, 0.8333, 0.4992], ["Si", 0.1667, 1.0, 0.4992], ["Si", 0.3333, 0.3333, 0.4992], ["Si", 0.5, 0.6667, 0.4992], ["Si", 0.5, 0.1667, 0.4992], ["Si", 0.6667, 0.5, 0.4992], ["Si", 0.8333, 0.8333, 0.4992], ["Si", 0.6667, 1.0, 0.4992], ["Si", 0.8333, 0.3333, 0.4992], ["Si", 0.0, 0.6667, 0.4992], ["Si", 0.0, 0.1667, 0.4992], ["C", 0.1667, 0.6667, 0.4851], ["C", 0.3333, 0.0, 0.4851], ["C", 0.1667, 0.1667, 0.4851], ["C", 0.3333, 0.5, 0.4851], ["C", 0.5, 0.8333, 0.4851], ["C", 0.5, 0.3333, 0.4851], ["C", 0.6667, 0.6667, 0.4851], ["C", 0.8333, 0.0, 0.4851], ["C", 0.6667, 0.1667, 0.4851], ["C", 0.8333, 0.5, 0.4851], ["C", 0.0, 0.8333, 0.4851], ["C", 0.0, 0.3333, 0.4851], ["Si", 0.1667, 0.6667, 0.443], ["Si", 0.3333, 0.0, 0.443], ["Si", 0.1667, 0.1667, 0.443], ["Si", 0.3333, 0.5, 0.443], ["Si", 0.5, 0.8333, 0.443], ["Si", 0.5, 0.3333, 0.443], ["Si", 0.6667, 0.6667, 0.443], ["Si", 0.8333, 0.0, 0.443], ["Si", 0.6667, 0.1667, 0.443], ["Si", 0.8333, 0.5, 0.443], ["Si", 0.0, 0.8333, 0.443], ["Si", 0.0, 0.3333, 0.443], ["C", 1.0, 0.5, 0.429], ["C", 0.1667, 0.8333, 0.429], ["C", 0.0, 0.0, 0.429], ["C", 0.1667, 0.3333, 0.429], ["C", 0.3333, 0.6667, 0.429], ["C", 0.3333, 0.1667, 0.429], ["C", 0.5, 0.5, 0.429], ["C", 0.6667, 0.8333, 0.429], ["C", 0.5, 1.0, 0.429], ["C", 0.6667, 0.3333, 0.429], ["C", 0.8333, 0.6667, 0.429], ["C", 0.8333, 0.1667, 0.429], ["Si", 1.0, 0.5, 0.3868], ["Si", 0.1667, 0.8333, 0.3868], ["Si", 0.0, 0.0, 0.3868], ["Si", 0.1667, 0.3333, 0.3868], ["Si", 0.3333, 0.6667, 0.3868], ["Si", 0.3333, 0.1667, 0.3868], ["Si", 0.5, 0.5, 0.3868], ["Si", 0.6667, 0.8333, 0.3868], ["Si", 0.5, 1.0, 0.3868], ["Si", 0.6667, 0.3333, 0.3868], ["Si", 0.8333, 0.6667, 0.3868], ["Si", 0.8333, 0.1667, 0.3868], ["C", 0.1667, 0.6667, 0.3727], ["C", 0.3333, 0.0, 0.3727], ["C", 0.1667, 0.1667, 0.3727], ["C", 0.3333, 0.5, 0.3727], ["C", 0.5, 0.8333, 0.3727], ["C", 0.5, 0.3333, 0.3727], ["C", 0.6667, 0.6667, 0.3727], ["C", 0.8333, 0.0, 0.3727], ["C", 0.6667, 0.1667, 0.3727], ["C", 0.8333, 0.5, 0.3727], ["C", 0.0, 0.8333, 0.3727], ["C", 0.0, 0.3333, 0.3727], ["H", 0.1667, 0.6667, 0.3488], ["H", 0.3333, 0.0, 0.3488], ["H", 0.1667, 0.1667, 0.3488], ["H", 0.3333, 0.5, 0.3488], ["H", 0.5, 0.8333, 0.3488], ["H", 0.5, 0.3333, 0.3488], ["H", 0.6667, 0.6667, 0.3488], ["H", 0.8333, 0.0, 0.3488], ["H", 0.6667, 0.1667, 0.3488], ["H", 0.8333, 0.5, 0.3488], ["H", 0.0, 0.8333, 0.3488], ["H", 0.0, 0.3333, 0.3488], ["Si", 0.9956, 0.4954, 0.9999], ["Si", 0.1627, 0.8337, 0.0004], ["Si", 0.0022, 0.0014, 0.9976], ["Si", 0.1648, 0.3357, 0.9989], ["Si", 0.3316, 0.6698, 0.9996], ["Si", 0.3311, 0.1755, 0.0009], ["Si", 0.4983, 0.5052, 0.0005], ["Si", 0.6657, 0.8343, 0.9996], ["Si", 0.496, 0.0044, 0.0001], ["Si", 0.6682, 0.3378, 0.0008], ["Si", 0.8341, 0.6681, 0.9998], ["Si", 0.8297, 0.1611, 0.9984], ["C", 0.1647, 0.6658, 0.0134], ["C", 0.331, 0.0051, 0.0138], ["C", 0.164, 0.1692, 0.0137], ["C", 0.3312, 0.5039, 0.0138], ["C", 0.4985, 0.837, 0.0131], ["C", 0.5003, 0.3388, 0.0142], ["C", 0.6659, 0.6691, 0.0137], ["C", 0.8332, 0.9977, 0.0129], ["C", 0.6641, 0.1673, 0.0138], ["C", 0.8331, 0.5021, 0.0147], ["C", 0.9987, 0.8354, 0.0137], ["C", 0.9969, 0.3297, 0.0136], ["Si", 0.1662, 0.6659, 0.0559], ["Si", 0.3331, 0.0013, 0.0562], ["Si", 0.1657, 0.1667, 0.0559], ["Si", 0.3325, 0.5008, 0.0561], ["Si", 0.4999, 0.8342, 0.056], ["Si", 0.5002, 0.3344, 0.0563], ["Si", 0.6668, 0.6672, 0.056], ["Si", 0.8337, 0.9996, 0.0555], ["Si", 0.6663, 0.1666, 0.056], ["Si", 0.8334, 0.5003, 0.0563], ["Si", 0.9997, 0.8339, 0.0558], ["Si", 0.9993, 0.3322, 0.0556], ["C", 0.1667, 0.5, 0.0701], ["C", 0.3333, 0.8333, 0.0701], ["C", 0.1667, 1.0, 0.0701], ["C", 0.3333, 0.3333, 0.0701], ["C", 0.5, 0.6667, 0.0701], ["C", 0.5, 0.1667, 0.0701], ["C", 0.6667, 0.5, 0.0701], ["C", 0.8333, 0.8333, 0.0701], ["C", 0.6667, 1.0, 0.0701], ["C", 0.8333, 0.3333, 0.0701], ["C", 0.0, 0.6667, 0.0701], ["C", 0.0, 0.1667, 0.0701], ["Si", 0.1667, 0.5, 0.1124], ["Si", 0.3333, 0.8333, 0.1124], ["Si", 0.1667, 1.0, 0.1124], ["Si", 0.3333, 0.3333, 0.1124], ["Si", 0.5, 0.6667, 0.1124], ["Si", 0.5, 0.1667, 0.1124], ["Si", 0.6667, 0.5, 0.1124], ["Si", 0.8333, 0.8333, 0.1124], ["Si", 0.6667, 1.0, 0.1124], ["Si", 0.8333, 0.3333, 0.1124], ["Si", 0.0, 0.6667, 0.1124], ["Si", 0.0, 0.1667, 0.1124], ["C", 0.1667, 0.6667, 0.1264], ["C", 0.3333, 0.0, 0.1264], ["C", 0.1667, 0.1667, 0.1264], ["C", 0.3333, 0.5, 0.1264], ["C", 0.5, 0.8333, 0.1264], ["C", 0.5, 0.3333, 0.1264], ["C", 0.6667, 0.6667, 0.1264], ["C", 0.8333, 0.0, 0.1264], ["C", 0.6667, 0.1667, 0.1264], ["C", 0.8333, 0.5, 0.1264], ["C", 0.0, 0.8333, 0.1264], ["C", 0.0, 0.3333, 0.1264], ["Si", 0.1667, 0.6667, 0.1686], ["Si", 0.3333, 0.0, 0.1686], ["Si", 0.1667, 0.1667, 0.1686], ["Si", 0.3333, 0.5, 0.1686], ["Si", 0.5, 0.8333, 0.1686], ["Si", 0.5, 0.3333, 0.1686], ["Si", 0.6667, 0.6667, 0.1686], ["Si", 0.8333, 0.0, 0.1686], ["Si", 0.6667, 0.1667, 0.1686], ["Si", 0.8333, 0.5, 0.1686], ["Si", 0.0, 0.8333, 0.1686], ["Si", 0.0, 0.3333, 0.1686], ["C", 1.0, 0.5, 0.1825], ["C", 0.1667, 0.8333, 0.1825], ["C", 0.0, 0.0, 0.1825], ["C", 0.1667, 0.3333, 0.1825], ["C", 0.3333, 0.6667, 0.1825], ["C", 0.3333, 0.1667, 0.1825], ["C", 0.5, 0.5, 0.1825], ["C", 0.6667, 0.8333, 0.1825], ["C", 0.5, 1.0, 0.1825], ["C", 0.6667, 0.3333, 0.1825], ["C", 0.8333, 0.6667, 0.1825], ["C", 0.8333, 0.1667, 0.1825], ["Si", 1.0, 0.5, 0.2247], ["Si", 0.1667, 0.8333, 0.2247], ["Si", 0.0, 0.0, 0.2247], ["Si", 0.1667, 0.3333, 0.2247], ["Si", 0.3333, 0.6667, 0.2247], ["Si", 0.3333, 0.1667, 0.2247], ["Si", 0.5, 0.5, 0.2247], ["Si", 0.6667, 0.8333, 0.2247], ["Si", 0.5, 1.0, 0.2247], ["Si", 0.6667, 0.3333, 0.2247], ["Si", 0.8333, 0.6667, 0.2247], ["Si", 0.8333, 0.1667, 0.2247], ["C", 0.1667, 0.6667, 0.2388], ["C", 0.3333, 0.0, 0.2388], ["C", 0.1667, 0.1667, 0.2388], ["C", 0.3333, 0.5, 0.2388], ["C", 0.5, 0.8333, 0.2388], ["C", 0.5, 0.3333, 0.2388], ["C", 0.6667, 0.6667, 0.2388], ["C", 0.8333, 0.0, 0.2388], ["C", 0.6667, 0.1667, 0.2388], ["C", 0.8333, 0.5, 0.2388], ["C", 0.0, 0.8333, 0.2388], ["C", 0.0, 0.3333, 0.2388], ["H", 0.1667, 0.6667, 0.2627], ["H", 0.3333, 0.0, 0.2627], ["H", 0.1667, 0.1667, 0.2627], ["H", 0.3333, 0.5, 0.2627], ["H", 0.5, 0.8333, 0.2627], ["H", 0.5, 0.3333, 0.2627], ["H", 0.6667, 0.6667, 0.2627], ["H", 0.8333, 0.0, 0.2627], ["H", 0.6667, 0.1667, 0.2627], ["H", 0.8333, 0.5, 0.2627], ["H", 0.0, 0.8333, 0.2627], ["H", 0.0, 0.3333, 0.2627], ["Ga", 0.5586, 0.8327, 0.7059], ["O", 0.2012, 0.3413, 0.7591], ["Ga", 0.8447, 0.7363, 0.8771], ["O", 0.724, 0.7417, 0.7777], ["Ga", 0.8489, 0.8533, 0.6693], ["O", 0.9559, 0.0938, 0.8587], ["O", 0.1789, 0.5453, 0.8145], ["O", 0.8882, 0.5852, 0.8618], ["O", 0.8396, 0.423, 0.9151], ["O", 0.4121, 0.5071, 0.9137], ["O", 0.7116, 0.586, 0.9061], ["O", 0.0205, 0.0262, 0.6478], ["Al", 0.5479, 0.5351, 0.8876], ["O", 0.8505, 0.0013, 0.9109], ["O", 0.7239, 0.7941, 0.7154], ["Al", 0.8352, 0.3164, 0.9465], ["Ga", 0.13, 0.5923, 0.7254], ["Al", 0.2064, 0.8958, 0.8801], ["O", 0.1697, 0.3617, 0.6474], ["Al", 0.8447, 0.4136, 0.8766], ["O", 0.0097, 0.1999, 0.6931], ["O", 0.9164, 0.589, 0.7941], ["O", 0.2019, 0.2078, 0.9097], ["O", 0.2801, 0.6743, 0.7551], ["O", 0.9196, 0.2998, 0.8724], ["Al", 0.3145, 0.3427, 0.9399], ["O", 0.6381, 0.3051, 0.648], ["Al", 0.4912, 0.669, 0.9409], ["O", 0.8264, 0.3071, 0.7002], ["O", 0.5489, 0.8156, 0.9125], ["O", 0.6678, 0.2901, 0.8599], ["N", 0.507, 0.1595, 0.8115], ["Al", 0.7459, 0.8803, 0.7518], ["Al", 0.6634, 0.1616, 0.6713], ["O", 0.1718, 0.8314, 0.9647], ["O", 0.3911, 0.6894, 0.8525], ["Al", 0.8507, 0.1463, 0.714], ["N", 0.8599, 0.2659, 0.811], ["O", 0.9759, 0.4725, 0.9643], ["O", 0.402, 0.0067, 0.8654], ["Al", 0.4185, 0.8505, 0.7654], ["O", 0.4697, 0.4653, 0.6486], ["O", 0.7711, 0.5761, 0.7358], ["O", 0.3314, 0.1743, 0.6492], ["Al", 0.3474, 0.995, 0.8277], ["O", 0.9178, 0.8259, 0.8373], ["N", 0.0576, 0.6971, 0.7079], ["Al", 0.5141, 0.1893, 0.7699], ["O", 0.5669, 0.8506, 0.7496], ["O", 0.3493, 0.6931, 0.9609], ["O", 0.5331, 0.1839, 0.6953], ["Al", 0.4936, 0.1829, 0.9485], ["O", 0.1832, 0.343, 0.9628], ["Al", 0.2601, 0.2474, 0.8714], ["O", 0.648, 0.8259, 0.9622], ["O", 0.0169, 0.0044, 0.9616], ["Al", 0.485, 0.3134, 0.6707], ["O", 0.3427, 0.6807, 0.6473], ["Ga", 0.999, 0.6655, 0.6689], ["Ga", 0.9849, 0.6965, 0.8284], ["Al", 0.8257, 0.1066, 0.882], ["O", 0.2136, 0.0836, 0.8511], ["O", 0.3908, 0.8683, 0.8043], ["O", 1.0, 0.5054, 0.6485], ["O", 0.4716, 0.2108, 0.9119], ["Ga", 0.0707, 0.8695, 0.7215], ["Ga", 0.7596, 0.5146, 0.9391], ["Al", 0.396, 0.0334, 0.714], ["O", 0.4862, 0.5138, 0.9635], ["O", 0.6629, 0.9994, 0.856], ["O", 0.9817, 0.9479, 0.6989], ["O", 0.5039, 0.0005, 0.6472], ["Al", 0.3181, 0.5169, 0.8335], ["O", 0.6082, 0.4468, 0.6962], ["Al", 0.7078, 0.9851, 0.9359], ["Ga", 0.3268, 0.4929, 0.6754], ["Ga", 0.6775, 0.1494, 0.8271], ["O", 0.3486, 0.204, 0.9633], ["O", 0.6997, 0.3052, 0.7581], ["O", 0.6162, 0.4792, 0.8065], ["Ga", 0.8687, 0.6925, 0.7672], ["O", 0.2361, 0.0323, 0.7058], ["O", 0.8276, 0.1996, 0.6477], ["Al", 0.132, 0.12, 0.6838], ["O", 0.6919, 0.8489, 0.6498], ["Al", 0.5591, 0.5697, 0.7831], ["O", 0.0353, 0.4542, 0.7579], ["O", 0.6833, 0.0297, 0.696], ["Al", 0.3457, 0.3433, 0.7372], ["N", 0.6684, 0.3326, 0.9618], ["O", 0.3976, 0.2336, 0.754], ["O", 0.4356, 0.0136, 0.7518], ["Al", 0.62, 0.5986, 0.7156], ["O", 0.1847, 0.8248, 0.6478], ["O", 0.4825, 0.6365, 0.6959], ["Ga", 0.552, 0.136, 0.8882], ["O", 0.6905, 0.1135, 0.9084], ["O", 0.3066, 0.3105, 0.6971], ["Al", 0.5592, 0.8138, 0.8721], ["Al", 0.2764, 0.726, 0.8285], ["O", 0.4515, 0.3824, 0.8628], ["O", 0.0245, 0.8696, 0.7609], ["Al", 0.2173, 0.5081, 0.7755], ["Ga", 0.7195, 0.3901, 0.7194], ["O", 0.0607, 0.139, 0.8069], ["Ga", 0.0099, 0.3541, 0.6721], ["N", 0.8103, 0.1461, 0.961], ["N", 0.1773, 0.8132, 0.8408], ["O", 0.4713, 0.0056, 0.9611], ["Ga", 0.0304, 0.0238, 0.9216], ["O", 0.6436, 0.7048, 0.8676], ["O", 0.4945, 0.5179, 0.7462], ["O", 0.8335, 0.6675, 0.9637], ["O", 0.2005, 0.3539, 0.8508], ["O", 0.3952, 0.546, 0.7981], ["Al", 0.0316, 0.0158, 0.836], ["Al", 0.3073, 0.829, 0.9446], ["Ga", 0.0326, 0.1681, 0.7688], ["Ga", 0.0028, 0.2641, 0.8359], ["O", 0.1679, 0.4966, 0.6956], ["O", 0.0303, 0.881, 0.8951], ["N", 0.8537, 0.6906, 0.6522], ["Ga", 0.5523, 0.3367, 0.8326], ["Al", 0.3477, 0.8379, 0.6623], ["O", 0.3915, 0.8683, 0.6998], ["Ga", 0.8736, 0.3959, 0.7815], ["O", 0.2702, 0.8333, 0.9083], ["N", 0.8634, 0.0754, 0.75]]}, "structure_after_r2scan": {"lattice_angstrom": [[9.228, 5.328, 0.0], [-9.228, 5.328, 0.0], [0.0, 0.0, 44.813]], "sites_fractional": [["Si", 0.9988, 0.4983, 0.6111], ["Si", 0.1679, 0.8319, 0.6107], ["Si", 0.0063, 0.0064, 0.6116], ["Si", 0.168, 0.3367, 0.6108], ["Si", 0.3354, 0.6659, 0.6105], ["Si", 0.3325, 0.166, 0.6124], ["Si", 0.4961, 0.4937, 0.6126], ["Si", 0.6713, 0.834, 0.6134], ["Si", 0.5024, 0.0003, 0.6099], ["Si", 0.6625, 0.3282, 0.6117], ["Si", 0.8346, 0.6679, 0.6139], ["Si", 0.8324, 0.1686, 0.6113], ["C", 0.1664, 0.6646, 0.5971], ["C", 0.3337, 0.9997, 0.5977], ["C", 0.1699, 0.1706, 0.5975], ["C", 0.335, 0.5007, 0.5973], ["C", 0.5034, 0.8334, 0.5977], ["C", 0.4994, 0.3313, 0.5974], ["C", 0.6656, 0.6641, 0.5994], ["C", 0.8357, 0.002, 0.5984], ["C", 0.6667, 0.1659, 0.5967], ["C", 0.8316, 0.4988, 0.5989], ["C", 0.0019, 0.8351, 0.5981], ["C", 0.9999, 0.3332, 0.5974], ["Si", 0.1663, 0.666, 0.5551], ["Si", 0.3331, 0.0001, 0.5554], ["Si", 0.1674, 0.1674, 0.5554], ["Si", 0.3339, 0.5002, 0.5553], ["Si", 0.5011, 0.8331, 0.5555], ["Si", 0.4999, 0.333, 0.5555], ["Si", 0.6664, 0.6659, 0.5564], ["Si", 0.8336, 0.0002, 0.5559], ["Si", 0.6666, 0.1664, 0.555], ["Si", 0.8325, 0.4999, 0.556], ["Si", 0.0002, 0.8335, 0.5558], ["Si", 0.9998, 0.3331, 0.5552], ["C", 0.1667, 0.5, 0.5414], ["C", 0.3333, 0.8333, 0.5414], ["C", 0.1667, 1.0, 0.5414], ["C", 0.3333, 0.3333, 0.5414], ["C", 0.5, 0.6667, 0.5414], ["C", 0.5, 0.1667, 0.5414], ["C", 0.6667, 0.5, 0.5414], ["C", 0.8333, 0.8333, 0.5414], ["C", 0.6667, 1.0, 0.5414], ["C", 0.8333, 0.3333, 0.5414], ["C", 0.0, 0.6667, 0.5414], ["C", 0.0, 0.1667, 0.5414], ["Si", 0.1667, 0.5, 0.4992], ["Si", 0.3333, 0.8333, 0.4992], ["Si", 0.1667, 1.0, 0.4992], ["Si", 0.3333, 0.3333, 0.4992], ["Si", 0.5, 0.6667, 0.4992], ["Si", 0.5, 0.1667, 0.4992], ["Si", 0.6667, 0.5, 0.4992], ["Si", 0.8333, 0.8333, 0.4992], ["Si", 0.6667, 1.0, 0.4992], ["Si", 0.8333, 0.3333, 0.4992], ["Si", 0.0, 0.6667, 0.4992], ["Si", 0.0, 0.1667, 0.4992], ["C", 0.1667, 0.6667, 0.4851], ["C", 0.3333, 0.0, 0.4851], ["C", 0.1667, 0.1667, 0.4851], ["C", 0.3333, 0.5, 0.4851], ["C", 0.5, 0.8333, 0.4851], ["C", 0.5, 0.3333, 0.4851], ["C", 0.6667, 0.6667, 0.4851], ["C", 0.8333, 0.0, 0.4851], ["C", 0.6667, 0.1667, 0.4851], ["C", 0.8333, 0.5, 0.4851], ["C", 0.0, 0.8333, 0.4851], ["C", 0.0, 0.3333, 0.4851], ["Si", 0.1667, 0.6667, 0.443], ["Si", 0.3333, 0.0, 0.443], ["Si", 0.1667, 0.1667, 0.443], ["Si", 0.3333, 0.5, 0.443], ["Si", 0.5, 0.8333, 0.443], ["Si", 0.5, 0.3333, 0.443], ["Si", 0.6667, 0.6667, 0.443], ["Si", 0.8333, 0.0, 0.443], ["Si", 0.6667, 0.1667, 0.443], ["Si", 0.8333, 0.5, 0.443], ["Si", 0.0, 0.8333, 0.443], ["Si", 0.0, 0.3333, 0.443], ["C", 1.0, 0.5, 0.429], ["C", 0.1667, 0.8333, 0.429], ["C", 0.0, 0.0, 0.429], ["C", 0.1667, 0.3333, 0.429], ["C", 0.3333, 0.6667, 0.429], ["C", 0.3333, 0.1667, 0.429], ["C", 0.5, 0.5, 0.429], ["C", 0.6667, 0.8333, 0.429], ["C", 0.5, 1.0, 0.429], ["C", 0.6667, 0.3333, 0.429], ["C", 0.8333, 0.6667, 0.429], ["C", 0.8333, 0.1667, 0.429], ["Si", 1.0, 0.5, 0.3868], ["Si", 0.1667, 0.8333, 0.3868], ["Si", 0.0, 0.0, 0.3868], ["Si", 0.1667, 0.3333, 0.3868], ["Si", 0.3333, 0.6667, 0.3868], ["Si", 0.3333, 0.1667, 0.3868], ["Si", 0.5, 0.5, 0.3868], ["Si", 0.6667, 0.8333, 0.3868], ["Si", 0.5, 1.0, 0.3868], ["Si", 0.6667, 0.3333, 0.3868], ["Si", 0.8333, 0.6667, 0.3868], ["Si", 0.8333, 0.1667, 0.3868], ["C", 0.1667, 0.6667, 0.3727], ["C", 0.3333, 0.0, 0.3727], ["C", 0.1667, 0.1667, 0.3727], ["C", 0.3333, 0.5, 0.3727], ["C", 0.5, 0.8333, 0.3727], ["C", 0.5, 0.3333, 0.3727], ["C", 0.6667, 0.6667, 0.3727], ["C", 0.8333, 0.0, 0.3727], ["C", 0.6667, 0.1667, 0.3727], ["C", 0.8333, 0.5, 0.3727], ["C", 0.0, 0.8333, 0.3727], ["C", 0.0, 0.3333, 0.3727], ["H", 0.1667, 0.6667, 0.3488], ["H", 0.3333, 0.0, 0.3488], ["H", 0.1667, 0.1667, 0.3488], ["H", 0.3333, 0.5, 0.3488], ["H", 0.5, 0.8333, 0.3488], ["H", 0.5, 0.3333, 0.3488], ["H", 0.6667, 0.6667, 0.3488], ["H", 0.8333, 0.0, 0.3488], ["H", 0.6667, 0.1667, 0.3488], ["H", 0.8333, 0.5, 0.3488], ["H", 0.0, 0.8333, 0.3488], ["H", 0.0, 0.3333, 0.3488], ["Si", 0.9965, 0.4941, 0.0], ["Si", 0.1634, 0.8315, 0.0003], ["Si", 0.0022, 0.998, 0.9976], ["Si", 0.1656, 0.3326, 0.9987], ["Si", 0.3324, 0.6657, 0.0003], ["Si", 0.3311, 0.1723, 0.001], ["Si", 0.4998, 0.5031, 0.0007], ["Si", 0.6657, 0.8315, 0.9999], ["Si", 0.4957, 0.0001, 0.0006], ["Si", 0.6682, 0.3348, 0.0012], ["Si", 0.834, 0.6654, 0.9997], ["Si", 0.8301, 0.1582, 0.9983], ["C", 0.1652, 0.6638, 0.0135], ["C", 0.3311, 0.0026, 0.0139], ["C", 0.164, 0.1662, 0.0136], ["C", 0.3316, 0.5002, 0.0139], ["C", 0.4987, 0.8341, 0.0135], ["C", 0.5003, 0.336, 0.0142], ["C", 0.6671, 0.6672, 0.0139], ["C", 0.8337, 0.9955, 0.0129], ["C", 0.6644, 0.1642, 0.0138], ["C", 0.8335, 0.5001, 0.0147], ["C", 0.9989, 0.8326, 0.0136], ["C", 0.998, 0.3282, 0.0134], ["Si", 0.1661, 0.6654, 0.0559], ["Si", 0.3329, 0.0009, 0.0562], ["Si", 0.1656, 0.1662, 0.0559], ["Si", 0.3324, 0.5, 0.0561], ["Si", 0.4999, 0.8338, 0.0561], ["Si", 0.5002, 0.3341, 0.0564], ["Si", 0.667, 0.6669, 0.0561], ["Si", 0.8339, 0.9992, 0.0555], ["Si", 0.6662, 0.1661, 0.056], ["Si", 0.8334, 0.5001, 0.0563], ["Si", 0.9996, 0.8333, 0.0558], ["Si", 0.9996, 0.3319, 0.0556], ["C", 0.1667, 0.5, 0.0701], ["C", 0.3333, 0.8333, 0.0701], ["C", 0.1667, 1.0, 0.0701], ["C", 0.3333, 0.3333, 0.0701], ["C", 0.5, 0.6667, 0.0701], ["C", 0.5, 0.1667, 0.0701], ["C", 0.6667, 0.5, 0.0701], ["C", 0.8333, 0.8333, 0.0701], ["C", 0.6667, 1.0, 0.0701], ["C", 0.8333, 0.3333, 0.0701], ["C", 0.0, 0.6667, 0.0701], ["C", 0.0, 0.1667, 0.0701], ["Si", 0.1667, 0.5, 0.1124], ["Si", 0.3333, 0.8333, 0.1124], ["Si", 0.1667, 1.0, 0.1124], ["Si", 0.3333, 0.3333, 0.1124], ["Si", 0.5, 0.6667, 0.1124], ["Si", 0.5, 0.1667, 0.1124], ["Si", 0.6667, 0.5, 0.1124], ["Si", 0.8333, 0.8333, 0.1124], ["Si", 0.6667, 1.0, 0.1124], ["Si", 0.8333, 0.3333, 0.1124], ["Si", 0.0, 0.6667, 0.1124], ["Si", 0.0, 0.1667, 0.1124], ["C", 0.1667, 0.6667, 0.1264], ["C", 0.3333, 0.0, 0.1264], ["C", 0.1667, 0.1667, 0.1264], ["C", 0.3333, 0.5, 0.1264], ["C", 0.5, 0.8333, 0.1264], ["C", 0.5, 0.3333, 0.1264], ["C", 0.6667, 0.6667, 0.1264], ["C", 0.8333, 0.0, 0.1264], ["C", 0.6667, 0.1667, 0.1264], ["C", 0.8333, 0.5, 0.1264], ["C", 0.0, 0.8333, 0.1264], ["C", 0.0, 0.3333, 0.1264], ["Si", 0.1667, 0.6667, 0.1686], ["Si", 0.3333, 0.0, 0.1686], ["Si", 0.1667, 0.1667, 0.1686], ["Si", 0.3333, 0.5, 0.1686], ["Si", 0.5, 0.8333, 0.1686], ["Si", 0.5, 0.3333, 0.1686], ["Si", 0.6667, 0.6667, 0.1686], ["Si", 0.8333, 0.0, 0.1686], ["Si", 0.6667, 0.1667, 0.1686], ["Si", 0.8333, 0.5, 0.1686], ["Si", 0.0, 0.8333, 0.1686], ["Si", 0.0, 0.3333, 0.1686], ["C", 1.0, 0.5, 0.1825], ["C", 0.1667, 0.8333, 0.1825], ["C", 0.0, 0.0, 0.1825], ["C", 0.1667, 0.3333, 0.1825], ["C", 0.3333, 0.6667, 0.1825], ["C", 0.3333, 0.1667, 0.1825], ["C", 0.5, 0.5, 0.1825], ["C", 0.6667, 0.8333, 0.1825], ["C", 0.5, 1.0, 0.1825], ["C", 0.6667, 0.3333, 0.1825], ["C", 0.8333, 0.6667, 0.1825], ["C", 0.8333, 0.1667, 0.1825], ["Si", 1.0, 0.5, 0.2247], ["Si", 0.1667, 0.8333, 0.2247], ["Si", 0.0, 0.0, 0.2247], ["Si", 0.1667, 0.3333, 0.2247], ["Si", 0.3333, 0.6667, 0.2247], ["Si", 0.3333, 0.1667, 0.2247], ["Si", 0.5, 0.5, 0.2247], ["Si", 0.6667, 0.8333, 0.2247], ["Si", 0.5, 1.0, 0.2247], ["Si", 0.6667, 0.3333, 0.2247], ["Si", 0.8333, 0.6667, 0.2247], ["Si", 0.8333, 0.1667, 0.2247], ["C", 0.1667, 0.6667, 0.2388], ["C", 0.3333, 0.0, 0.2388], ["C", 0.1667, 0.1667, 0.2388], ["C", 0.3333, 0.5, 0.2388], ["C", 0.5, 0.8333, 0.2388], ["C", 0.5, 0.3333, 0.2388], ["C", 0.6667, 0.6667, 0.2388], ["C", 0.8333, 0.0, 0.2388], ["C", 0.6667, 0.1667, 0.2388], ["C", 0.8333, 0.5, 0.2388], ["C", 0.0, 0.8333, 0.2388], ["C", 0.0, 0.3333, 0.2388], ["H", 0.1667, 0.6667, 0.2627], ["H", 0.3333, 0.0, 0.2627], ["H", 0.1667, 0.1667, 0.2627], ["H", 0.3333, 0.5, 0.2627], ["H", 0.5, 0.8333, 0.2627], ["H", 0.5, 0.3333, 0.2627], ["H", 0.6667, 0.6667, 0.2627], ["H", 0.8333, 0.0, 0.2627], ["H", 0.6667, 0.1667, 0.2627], ["H", 0.8333, 0.5, 0.2627], ["H", 0.0, 0.8333, 0.2627], ["H", 0.0, 0.3333, 0.2627], ["Ga", 0.5516, 0.8189, 0.7058], ["O", 0.1945, 0.3265, 0.7592], ["Ga", 0.8367, 0.7157, 0.8765], ["O", 0.7154, 0.7251, 0.7779], ["Ga", 0.846, 0.8439, 0.6687], ["O", 0.9528, 0.0744, 0.8587], ["O", 0.171, 0.5301, 0.8145], ["O", 0.8762, 0.5621, 0.8616], ["O", 0.8349, 0.4091, 0.915], ["O", 0.4059, 0.4865, 0.9142], ["O", 0.7068, 0.5718, 0.9062], ["O", 0.0181, 0.0191, 0.6481], ["Al", 0.5402, 0.5143, 0.8879], ["O", 0.8486, 0.9858, 0.9111], ["O", 0.7163, 0.7781, 0.7159], ["Al", 0.8385, 0.3137, 0.9472], ["Ga", 0.1198, 0.5764, 0.7255], ["Al", 0.1945, 0.852, 0.8826], ["O", 0.1654, 0.3536, 0.6474], ["Al", 0.836, 0.3916, 0.8766], ["O", 0.0027, 0.1868, 0.6931], ["O", 0.9079, 0.571, 0.794], ["O", 0.1955, 0.1865, 0.9081], ["O", 0.2705, 0.6589, 0.755], ["O", 0.9114, 0.278, 0.8724], ["Al", 0.3042, 0.3231, 0.9387], ["O", 0.6342, 0.2964, 0.648], ["Al", 0.4903, 0.6572, 0.9414], ["O", 0.8188, 0.2927, 0.7005], ["O", 0.5478, 0.7937, 0.9119], ["O", 0.6586, 0.2677, 0.8605], ["N", 0.4944, 0.139, 0.8128], ["Al", 0.7365, 0.8634, 0.7518], ["Al", 0.6584, 0.1507, 0.671], ["O", 0.1744, 0.8292, 0.9646], ["O", 0.3853, 0.6719, 0.8521], ["Al", 0.8422, 0.1316, 0.7135], ["N", 0.8468, 0.2485, 0.8117], ["O", 0.9772, 0.4717, 0.9643], ["O", 0.3824, 0.9881, 0.8681], ["Al", 0.409, 0.8346, 0.7657], ["O", 0.4649, 0.4566, 0.6486], ["O", 0.761, 0.5566, 0.7363], ["O", 0.3295, 0.1663, 0.649], ["Al", 0.3248, 0.985, 0.8305], ["O", 0.9118, 0.8062, 0.8372], ["N", 0.0484, 0.6824, 0.708], ["Al", 0.5023, 0.1703, 0.771], ["O", 0.5579, 0.8353, 0.7498], ["O", 0.3498, 0.684, 0.9619], ["O", 0.5288, 0.1723, 0.6958], ["Al", 0.4941, 0.1757, 0.949], ["O", 0.183, 0.3356, 0.9625], ["Al", 0.2505, 0.2254, 0.8692], ["O", 0.6473, 0.8219, 0.9625], ["O", 0.0167, 0.9985, 0.9616], ["Al", 0.482, 0.304, 0.6698], ["O", 0.3402, 0.6749, 0.6474], ["Ga", 0.9955, 0.6557, 0.6686], ["Ga", 0.977, 0.674, 0.8285], ["Al", 0.8192, 0.0853, 0.8817], ["O", 0.2111, 0.0732, 0.8443], ["O", 0.3798, 0.8533, 0.8042], ["O", 0.9969, 0.4969, 0.6485], ["O", 0.4709, 0.198, 0.9125], ["Ga", 0.0639, 0.8554, 0.7216], ["Ga", 0.7577, 0.5057, 0.9396], ["Al", 0.3903, 0.021, 0.7143], ["O", 0.4931, 0.5135, 0.964], ["O", 0.6558, 0.977, 0.8554], ["O", 0.9754, 0.9347, 0.6991], ["O", 0.5012, 0.9941, 0.6473], ["Al", 0.3088, 0.5001, 0.8329], ["O", 0.6001, 0.433, 0.6962], ["Al", 0.7108, 0.9773, 0.9364], ["Ga", 0.3207, 0.4799, 0.6754], ["Ga", 0.6639, 0.1272, 0.8275], ["O", 0.3485, 0.198, 0.9632], ["O", 0.6879, 0.2853, 0.7587], ["O", 0.6051, 0.4601, 0.8067], ["Ga", 0.8596, 0.6748, 0.7672], ["O", 0.2298, 0.02, 0.7065], ["O", 0.8242, 0.1921, 0.6477], ["Al", 0.1253, 0.1083, 0.6843], ["O", 0.6892, 0.8416, 0.6497], ["Al", 0.5511, 0.5526, 0.7831], ["O", 0.0259, 0.4359, 0.7581], ["O", 0.6755, 0.0156, 0.6955], ["Al", 0.3385, 0.3276, 0.7373], ["N", 0.6691, 0.3263, 0.9622], ["O", 0.3889, 0.218, 0.7547], ["O", 0.4269, 0.998, 0.752], ["Al", 0.613, 0.5839, 0.7158], ["O", 0.1821, 0.8189, 0.6479], ["O", 0.4748, 0.6226, 0.6963], ["Ga", 0.5429, 0.1149, 0.8889], ["O", 0.6807, 0.0879, 0.9076], ["O", 0.2981, 0.2966, 0.6973], ["Al", 0.553, 0.7921, 0.8718], ["Al", 0.272, 0.7123, 0.8284], ["O", 0.4438, 0.3601, 0.8633], ["O", 0.0156, 0.8524, 0.761], ["Al", 0.2093, 0.4934, 0.7754], ["Ga", 0.7063, 0.3699, 0.7197], ["O", 0.0387, 0.1197, 0.8058], ["Ga", 0.0043, 0.3419, 0.6718], ["N", 0.8123, 0.1423, 0.9606], ["N", 0.167, 0.7896, 0.8424], ["O", 0.4701, 0.9976, 0.9615], ["Ga", 0.0269, 0.0044, 0.9214], ["O", 0.6363, 0.682, 0.8668], ["O", 0.4871, 0.5016, 0.7462], ["O", 0.8334, 0.6616, 0.9634], ["O", 0.1928, 0.3352, 0.8496], ["O", 0.3875, 0.5313, 0.7977], ["Al", 0.0203, 0.9961, 0.8338], ["Al", 0.3073, 0.8165, 0.9459], ["Ga", 0.0232, 0.1552, 0.7674], ["Ga", 0.9924, 0.2437, 0.8354], ["O", 0.1608, 0.4828, 0.6958], ["O", 0.0289, 0.8598, 0.8953], ["N", 0.8511, 0.6823, 0.6521], ["Ga", 0.5457, 0.3184, 0.8329], ["Al", 0.3446, 0.8309, 0.6622], ["O", 0.3854, 0.8568, 0.6999], ["Ga", 0.8627, 0.3763, 0.7816], ["O", 0.2634, 0.7924, 0.9096], ["N", 0.8533, 0.0585, 0.7493]]}, "definitions": "The barrier for holes is the channel's valence edge less the insulator's, and that for electrons is the insulator's conduction edge less the channel's. By our own rule, the glass's valence edge passes over one filled level for every 20 anions, which in oxides usually puts it 0.2 to 0.7 eV under the highest, and with nitrogen can put it further. Its conduction edge passes over up to as many empty levels that are spread over fewer than ten atoms.", "run_times": ["r²SCAN and HSE06 on the channel's crystal (8 atoms): 8 s on 16 vCPUs (Intel Xeon).", "melt, quench and vibrations of the glass with PET-MAD, 6 runs (126 atoms): 2,597 to 2,928 s each on 4 vCPUs (AMD EPYC).", "r²SCAN relaxation of the glass in the DFT code, 6 runs (126 atoms): 178 to 878 s each on 16 vCPUs (AMD EPYC, Intel Xeon).", "levels of the glass in the DFT code, once with HSE06 and twice with dielectric-dependent PBE0, 6 runs (126 atoms): 267 to 640 s each on 16 vCPUs (AMD EPYC, Intel Xeon).", "melt and quench of the insulator on the channel with PET-MAD, 10 runs (296 atoms): 1,294 to 2,196 s each on 16 vCPUs (AMD EPYC).", "r²SCAN relaxation of the stack in the DFT code, 10 runs (392 atoms): 162 to 432 s each on 16 vCPUs (AMD EPYC, Intel Xeon)."]}